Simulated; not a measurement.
{"material": "AlN with Lu on 8.33% of the cation sites, as a (0001) film at -3% biaxial strain", "series": ["AlN with 4 X on cation sites, in a cell of 48 formula units, as a film at -3% strain: the element X changes", "AlN with 4 Lu on cation sites, in a cell of 48 formula units, as a film: the strain changes", "AlN with n Lu on cation sites, in a cell of 48 formula units, as a film at -3% strain: the number n changes"], "method": "Plane-wave PAW DFT in our DFT code, with static nuclei, in a neutral periodic cell of 48 formula units, Al44Lu4N48. Structures were searched with the learned potential PET-MAD, which also proposed the steps, and relaxed on r²SCAN+rVV10's forces at the k-point (¼, ¼, ¼). Values in r²SCAN, PBEsol and LDA are each relaxed again in that functional, on its own lattice, and HSE06's are single points on the r²SCAN+rVV10 structures. Energies, gaps and charges are taken on four k-points that include Γ, after a search for lower electronic states, which also tries spin in the main method, and in the others if the gap is narrow. A gap is between the last filled and the first empty level there, a defect's included. The smooth cutoff is centred at 570 eV, or 510 eV in HSE06. The film is a bulk cell with no surfaces, whose plane is held at this strain from the same composition's stress-free wurtzite phase (positive is tensile). Its height is free. The cations are in one fixed quasi-random arrangement. Coordinations are Hoppe's effective ones, with their weighted bond lengths. The dopants' and vacancies' sites aren't searched again in the reversed state, so it can differ in energy. Uniform reversal is a climbing elastic band on which the columns of atoms along c are held in step. The atoms are otherwise free. A barrier is its top over the starting state. That top wasn't tested for a second unstable direction, so a lower way may lie beside it. The polarisation is half the charge that a reversal moves along c, by Berry phases. Those phases, and the images' and the reversed state's energies, are at (¼, ¼, ¼). The steepest slope is the field along c at which the band's own path would run downhill throughout. Nothing is relaxed in a field, so it only estimates the intrinsic coercive field. Real films switch by nuclei and moving walls, at lower fields. The free path holds no atoms, and its barrier depends on the cell's size. It was searched with PET-MAD, on which its way between the saddles rests. The other methods have only the saddle that is highest in the main one.", "known_errors": ["The checks against measurements give mean differences, for r²SCAN+rVV10 unless another method is named. Our marks were set beforehand. A value's is in brackets, and changes between compositions or stresses have to be within 50% of their size, with 80% going the right way.", "The polarisation, against the remanent one of AlScN, AlBN, AlYN, AlGdN, GaScN and ZnMgO films: 7% off on 15 values (mark 10%); the changes are 37% off; 6 of 6 go the right way. This met our marks.", "The steepest slope of a uniform reversal's energy against its polarisation, in stress-free cells, against alloy films' coercive fields: 4.0 times as large on 9 values (mark 50%). This missed our marks. In clamped AlScN it's 6 times. Films switch by nuclei and moving walls.", "That slope's relative changes, against those of coercive fields: the changes are 39% off; 12 of 14 go the right way. This met our marks.", "Barriers have no measured values. Other dopants weren't checked, nor the effects of vacancies.", "VASP's r²SCAN+rVV10 differs by 1% on 6 barriers (of 228 meV per formula unit on average).", "In undoped crystals, on 24 barriers (of 409 meV per formula unit on average), the differences from the RPA are 3% for r²SCAN+rVV10, 4% for r²SCAN, 8% for PBEsol, 4% for LDA and 2% for HSE06.", "The free path is searched twice, the second time harder, and the lower sound one is kept. ", "Our DFT code warns that the Berry phases' mesh is coarse, but 2×2×4 k-points changed 7 polarisations by 0.2% at most.", "Another quasi-random arrangement of the dopants changed 12 uniform barriers by 4% on average, and 19 meV per formula unit at most."], "starting_state": {"r²SCAN+rVV10": {"a_A": 3.062, "c_A": 5.111, "c_over_a": 1.669, "mean_u": 0.3746, "least_and_most_buckling_of_a_column_A": [0.51, 0.7], "volume_per_cation_site_A3": 20.75, "by_element": {"Al": {"coordination": 4.0, "bond_A": 1.871, "bader_charge_e": 2.5}, "Lu": {"coordination": 4.0, "bond_A": 2.105, "bader_charge_e": 1.91}, "N": {"coordination": 3.9, "bond_A": 1.878, "bader_charge_e": -2.45}}, "mean_stress_in_the_plane_GPa": -14.3}, "gap_eV": {"r²SCAN+rVV10": 4.66, "HSE06": 5.44}}, "uniform_reversal": {"by the layered hexagonal structure": {"motion": "Each buckled layer flattens, and buckles the other way.", "barrier_meV_per_formula_unit": {"r²SCAN+rVV10": 661.7, "r²SCAN": 659.3, "PBEsol": 618.7, "LDA": 638.6, "HSE06": 657.7}, "polarisation_uC_per_cm2": {"r²SCAN+rVV10": 143.6, "r²SCAN": 143.1, "PBEsol": 142.8, "LDA": 145.3}, "steepest_slope_as_a_field_there_and_back_MV_per_cm": {"r²SCAN+rVV10": [51.2, 51.1], "r²SCAN": [51.5, 51.5], "PBEsol": [47.5, 47.4], "LDA": [49.2, 49.2]}, "reversed_state's_energy_meV_per_formula_unit": {"r²SCAN+rVV10": 0.3, "r²SCAN": 0.3, "PBEsol": 0.2, "LDA": 0.2}, "r²SCAN+rVV10": {"anions'_mean_travel_against_the_cations_A": 1.282, "effective_charge_of_an_anion_over_that_travel_e": -2.9, "images": {"charge_switched_uC_per_cm2": [0.0, 5.7, 18.8, 41.9, 72.3, 106.9, 143.6, 180.5, 215.5, 246.3, 268.9, 281.5, 287.1], "energy_meV_per_formula_unit": [0.0, 19.7, 87.7, 227.7, 423.3, 594.6, 661.7, 594.0, 420.0, 221.6, 85.5, 19.4, 0.3], "largest_force_left_eV_per_A": 0.03}}, "top": {"r²SCAN+rVV10": {"a_A": 3.062, "c_A": 4.695, "c_over_a": 1.533, "mean_u": 0.5, "least_and_most_buckling_of_a_column_A": [-0.01, 0.0], "volume_per_cation_site_A3": 19.06, "by_element": {"Al": {"coordination": 3.1, "bond_A": 1.757, "bader_charge_e": 2.52}, "Lu": {"coordination": 4.1, "bond_A": 2.054, "bader_charge_e": 1.89}, "N": {"coordination": 3.0, "bond_A": 1.762, "bader_charge_e": -2.47}}, "mean_stress_in_the_plane_GPa": -55.1}, "gap_eV": {"r²SCAN+rVV10": 3.49, "HSE06": 4.21}}}}, "lowest_free_path_found": {"search": "PET-MAD relaxed 10 paths, towards 1 reversed state. The one that was kept, by its r²SCAN+rVV10 top, began as the route by the layered hexagonal structure, taken by single columns. It has 23 high summits in PET-MAD, of which r²SCAN+rVV10 refined 1.", "barrier_meV_per_formula_unit": {"r²SCAN+rVV10": 83.4, "r²SCAN": 78.1, "PBEsol": 83.0, "LDA": 87.3, "HSE06": 77.2}, "r²SCAN+rVV10": {"barrier_eV_per_cell": 4.0, "barrier_over_the_lowest_uniform_one": 0.13, "columns_at_the_top": {"under a fifth of the way": 7, "on their way": 1, "over four fifths of the way": 16}}, "top": {"r²SCAN+rVV10": {"a_A": 3.062, "c_A": 5.248, "c_over_a": 1.714, "mean_u": 0.5481, "least_and_most_buckling_of_a_column_A": [-0.75, 0.74], "volume_per_cation_site_A3": 21.3, "by_element": {"Al": {"coordination": 3.9, "bond_A": 1.863, "bader_charge_e": 2.5}, "Lu": {"coordination": 4.0, "bond_A": 2.114, "bader_charge_e": 1.93}, "N": {"coordination": 3.8, "bond_A": 1.872, "bader_charge_e": -2.45}}, "mean_stress_in_the_plane_GPa": -13.8}, "gap_eV": {"r²SCAN+rVV10": 4.16, "HSE06": 4.88}}}, "changes": {"from": "AlN with Lu on 8.33% of the cation sites, as a (0001) film at 0% biaxial strain", "the barrier to uniform reversal by the layered hexagonal structure, in meV per formula unit": {"r²SCAN+rVV10": 259.7, "r²SCAN": 252.1, "PBEsol": 256.7, "LDA": 269.7, "HSE06": 254.6, "methods_agree_on_the_sign": "yes"}, "the barrier on the lowest free path found, in meV per formula unit": {"r²SCAN+rVV10": 5.0, "r²SCAN": 3.1, "PBEsol": 6.4, "LDA": 7.4, "HSE06": 2.9, "methods_agree_on_the_sign": "yes"}, "the polarisation that reverses by the layered hexagonal structure, in μC/cm²": {"r²SCAN+rVV10": 15.4, "r²SCAN": 15.1, "PBEsol": 15.7, "LDA": 16.2, "methods_agree_on_the_sign": "yes"}}, "r²SCAN+rVV10_structure_at_the_top_by_the_layered_hexagonal_structure": {"cell_A": [[9.185, 0.0, 0.0], [0.0, 10.606, 0.0], [0.0, 0.0, 9.39]], "fractional_positions": {"Al": "0.0007 0.0013 0.9750; 0.1665 0.2521 0.9728; 0.0032 0.1683 0.2091; 0.1638 0.4193 0.2126; 0.9912 0.0038 0.4612; 0.1603 0.2504 0.4626; 0.0001 0.1687 0.7277; 0.1625 0.4150 0.7196; 0.0004 0.4993 0.9618; 0.1634 0.7504 0.9671; 0.0028 0.6644 0.2110; 0.1629 0.9131 0.2130; 0.9906 0.4994 0.4762; 0.1566 0.7492 0.4697; 0.9993 0.6646 0.7281; 0.1596 0.9164 0.7219; 0.3307 0.9983 0.9694; 0.5001 0.2460 0.9753; 0.3295 0.1673 0.2072; 0.4980 0.4098 0.2164; 0.5071 0.2452 0.4611; 0.3275 0.1609 0.7306; 0.3331 0.5001 0.9653; 0.5005 0.7525 0.9600; 0.3297 0.6685 0.1998; 0.4985 0.9235 0.2123; 0.5065 0.7524 0.4802; 0.3293 0.6747 0.7345; 0.5017 0.9191 0.7278; 0.6684 0.9986 0.9632; 0.8340 0.2481 0.9764; 0.6681 0.1645 0.2079; 0.8377 0.4114 0.2055; 0.6759 0.0023 0.4767; 0.8343 0.2495 0.4592; 0.6733 0.1605 0.7286; 0.8379 0.4128 0.7322; 0.6681 0.4991 0.9683; 0.8348 0.7514 0.9647; 0.8357 0.9225 0.2141; 0.6764 0.4988 0.4707; 0.8371 0.7524 0.4778; 0.6708 0.6720 0.7234; 0.8392 0.9180 0.7253", "Lu": "0.3310 0.9977 0.4685; 0.5029 0.4104 0.7175; 0.3310 0.5070 0.4642; 0.6668 0.6678 0.2212", "N": "0.0013 0.0044 0.2089; 0.1663 0.2532 0.2082; 0.9987 0.1662 0.4692; 0.1447 0.4111 0.4593; 0.0007 0.0043 0.7274; 0.1671 0.2507 0.7271; 0.0009 0.1680 0.9676; 0.1677 0.4183 0.9739; 0.9973 0.5008 0.2097; 0.1648 0.7470 0.2053; 0.9975 0.6617 0.4782; 0.1397 0.9087 0.4585; 0.9999 0.4982 0.7282; 0.1613 0.7530 0.7315; 0.9976 0.6653 0.9609; 0.1656 0.9165 0.9768; 0.3292 0.0015 0.2189; 0.4986 0.2445 0.2078; 0.3323 0.1877 0.4656; 0.5203 0.4085 0.4690; 0.3279 0.9946 0.7192; 0.5008 0.2221 0.7276; 0.3307 0.1646 0.9720; 0.4984 0.4144 0.9639; 0.3352 0.5012 0.2166; 0.4807 0.7629 0.2079; 0.3324 0.6959 0.4726; 0.5238 0.9122 0.4817; 0.3155 0.5111 0.7147; 0.5017 0.7503 0.7322; 0.3329 0.6669 0.9629; 0.4987 0.9198 0.9584; 0.6670 0.9987 0.2096; 0.8358 0.2463 0.2161; 0.6712 0.1643 0.4603; 0.8335 0.4127 0.4690; 0.6723 0.9965 0.7304; 0.8328 0.2488 0.7196; 0.6689 0.1653 0.9763; 0.8353 0.4135 0.9687; 0.6669 0.4791 0.2042; 0.8547 0.7616 0.2261; 0.6694 0.6644 0.4720; 0.8340 0.9169 0.4724; 0.6872 0.5103 0.7339; 0.8365 0.7532 0.7161; 0.6681 0.6684 0.9722; 0.8355 0.9165 0.9672"}}, "run_times": ["one route's r²SCAN+rVV10 relaxations and elastic bands in our DFT code, with starts and steps from PET-MAD (96 atoms): 655 s on 8 vCPUs (Intel Xeon).", "a search for paths with PET-MAD, and its r²SCAN+rVV10 saddles in our DFT code, 2 runs (96 atoms): 2,672 to 4,981 s each on 16 vCPUs (Intel Xeon).", "r²SCAN+rVV10 single points in our DFT code, with a search for lower electronic states and Bader charges (96 atoms): 421 s on 8 vCPUs (Intel Xeon).", "the phases, bands and saddle relaxed again in r²SCAN, in our DFT code, with steps from PET-MAD (96 atoms): 1,005 s on 8 vCPUs (Intel Xeon).", "r²SCAN single points in our DFT code, with a search for lower electronic states (96 atoms): 116 s on 8 vCPUs (AMD EPYC).", "the phases, bands and saddle relaxed again in PBEsol, in our DFT code, with steps from PET-MAD (96 atoms): 827 s on 8 vCPUs (Intel Xeon).", "PBEsol single points in our DFT code, with a search for lower electronic states (96 atoms): 181 s on 8 vCPUs (Intel Xeon).", "the phases, bands and saddle relaxed again in LDA, in our DFT code, with steps from PET-MAD (96 atoms): 1,266 s on 8 vCPUs (Intel Xeon).", "LDA single points in our DFT code, with a search for lower electronic states (96 atoms): 75 s on 8 vCPUs (Intel Xeon).", "HSE06 single points in our DFT code, with a search for lower electronic states (96 atoms): 25 s on one H100.", "r²SCAN+rVV10 single points in our DFT code, with a search for lower electronic states and Berry phases (96 atoms): 204 s on 8 vCPUs (Intel Xeon).", "r²SCAN single points in our DFT code, with a search for lower electronic states and Berry phases (96 atoms): 238 s on 8 vCPUs (Intel Xeon).", "PBEsol single points in our DFT code, with a search for lower electronic states and Berry phases (96 atoms): 122 s on 8 vCPUs (Intel Xeon).", "LDA single points in our DFT code, with a search for lower electronic states and Berry phases (96 atoms): 87 s on 8 vCPUs (Intel Xeon)."]}